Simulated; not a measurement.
{"formula": "CdPaPuO6", "space_group": "P4_2nm", "property": "Bader charges", "method": {"name": "r²SCAN+U (U = 1 eV on Pu), with Bader's analysis of the density", "program": "our DFT code", "known_error": "In our tests on over 100 crystals, our DFT code's and VASP's mean charges of an element differed by 0.01 e in the median, and by about 0.3 e at most, in perchlorates, where our DFT code's match a calculation with all the electrons."}, "notes": ["A Bader charge is not an oxidation state: in a salt it's usually smaller, and in an alloy it also counts how the atoms share the space.", "Our own script averages the atoms' charges, and gives any maximum of the density on a bond between two like atoms of a non-metal or metalloid to those atoms.", "The values leave out spin–orbit coupling.", "The remaining notes are on the crystal's structure and ground state.", "Few compounds of Pa have been made, so a missing competing phase is likelier than usual.", "r²SCAN+U can choose the wrong magnetic order, or give one to a crystal that really has none."], "caution": "The crystal's structure or ground state is in some doubt; see the notes after the results.", "values": {"mean_charges_e": {"Cd": 1.39, "Pa": 2.99, "Pu": 2.66, "O": -1.17}, "mean_basin_volumes_Å3": {"Cd": 14.7, "Pa": 16.0, "Pu": 15.0, "O": 14.7}}, "structure": {"cell": {"a": 5.069, "c": 10.418}, "sites": [["Cd", "2a", 0, 0, 0], ["Pa", "2a", 0, 0, 0.3323], ["Pu", "2a", 0, 0, 0.6677], ["O", "4c", 0.1804, 0.1804, 0.5023], ["O", "4c", 0.1988, 0.1988, 0.8232], ["O", "4c", 0.2032, 0.2032, 0.1752]], "relaxed_in": "r²SCAN+U (U = 1 eV on Pu)", "starting_structure": "a calculated one from the Alexandria database"}, "ground_state": {"method": "r²SCAN+U", "program": "our DFT code", "energy_above_hull_meV_per_atom": 86, "magnetic_order": "ferromagnetic"}, "notes_on_the_results": {"notes": ["The remaining notes are on the crystal's structure and ground state.", "The ground state's moments on plutonium are the spins alone, without the orbital moments that spin–orbit coupling brings. The real moments on plutonium, and their order, may be quite different, or they may vanish."]}, "run_times": {"this_property": ["Our DFT code, r²SCAN+U single point with Bader charges (18 atoms, 144 k-points, spin-polarised): 1.8 min on 4 vCPUs (AMD EPYC)."]}}